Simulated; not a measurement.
{"formula": "Ba7SiN6", "space_group": "Pbcn", "property": "electric field gradients and quadrupole couplings", "method": {"name": "r²SCAN", "program": "dft", "known_error": "In our tests on 74 crystals, 83 quadrupole couplings of various elements lay typically 10% from the measured ones, and within 25% four times in five, though small ones can be far off."}, "notes": ["The gradients are for atoms at rest. Vzz is the tensor's principal value of largest size. A coupling is the size of eQVzz/h, for the isotope's tabulated quadrupole moment Q (Stone, IAEA, INDC(NDS)-0833, 2021). A site's number counts its element's sites in the structure's order.", "The remaining notes are on the crystal's structure and ground state.", "The gap in r²SCAN is typically 20 to 30% too narrow, by our tests."], "caution": "Some of these results are doubtful; see the notes after them.", "values": {"sites": {"Ba1": {"Vzz_1e21_V_per_m2": -37.3, "asymmetry": 0.14, "isotope": "137Ba", "quadrupole_coupling_size_MHz": 213, "highest_NQR_line_MHz": 107}, "Ba2": {"Vzz_1e21_V_per_m2": -14.7, "asymmetry": 0.76, "isotope": "137Ba", "quadrupole_coupling_size_MHz": 84.1, "highest_NQR_line_MHz": 46.0}, "Ba3": {"Vzz_1e21_V_per_m2": 16.0, "asymmetry": 0.78, "isotope": "137Ba", "quadrupole_coupling_size_MHz": 91.4, "highest_NQR_line_MHz": 50.1}, "Ba4": {"Vzz_1e21_V_per_m2": -21.6, "asymmetry": 0.32, "isotope": "137Ba", "quadrupole_coupling_size_MHz": 123, "highest_NQR_line_MHz": 62.7}, "Si": {"Vzz_1e21_V_per_m2": -0.24, "asymmetry": 0.82}, "N1": {"Vzz_1e21_V_per_m2": -1.55, "asymmetry": 0.99, "isotope": "14N", "quadrupole_coupling_size_MHz": 0.764, "highest_NQR_line_MHz": 0.762}, "N2": {"Vzz_1e21_V_per_m2": 1.23, "asymmetry": 0.87, "Vzz_axis": "at 31° to its shortest bond (to Si)", "isotope": "14N", "quadrupole_coupling_size_MHz": 0.609, "highest_NQR_line_MHz": 0.589}, "N3": {"Vzz_1e21_V_per_m2": -1.48, "asymmetry": 0.34, "Vzz_axis": "at 47° to its shortest bond (to Ba)", "isotope": "14N", "quadrupole_coupling_size_MHz": 0.734, "highest_NQR_line_MHz": 0.613}}}, "structure": {"cell": {"a": 12.306, "b": 6.896, "c": 14.204}, "sites": [["Ba", "4c", 0, 0.0739, 0.25], ["Ba", "8d", 0.0386, 0.2447, 0.5183], ["Ba", "8d", 0.2102, 0.3978, 0.1328], ["Ba", "8d", 0.2211, 0.3526, 0.8735], ["Si", "4c", 0, 0.5891, 0.25], ["N", "8d", 0.0404, 0.4391, 0.3477], ["N", "8d", 0.1117, 0.2586, 0.7132], ["N", "8d", 0.1632, 0.112, 0.0043]], "relaxed_in": "r²SCAN", "starting_structure": "a calculated one from the Materials Project"}, "ground_state": {"method": "r²SCAN", "program": "dft", "energy_above_hull_meV_per_atom": 43, "magnetic_order": "none"}, "notes_on_the_results": {"notes": ["By Löwdin's projections, N1's p orbital along the axis of Vzz holds 1.47 electrons, and the two across it 1.41 each on average; N2's p orbital along the axis of Vzz holds 1.40 electrons, and the two across it 1.45 each on average; N3's p orbital along the axis of Vzz holds 1.40 electrons, and the two across it 1.35 each on average. These counts move charge from anions to cations, so they compare only between sites with like neighbours, and to about 0.03 electron. In our tests an imbalance of under 0.2 electron followed the gradient poorly.", "Where the asymmetry is near 1, Vzz's sign and axis say little."]}, "run_times": {"this_property": ["r²SCAN single point with electric field gradients (56 atoms, 32 k-points): 37 s on 16 vCPUs (Intel Xeon).", "r²SCAN single point (56 atoms, 32 k-points): 2.4 min on 16 vCPUs (Intel Xeon).", "Together these used 47 vCPU-minutes."]}}